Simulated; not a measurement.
{"formula": "Ti2VAl3", "space_group": "Cmmm", "property": "electric field gradients and quadrupole couplings", "method": {"name": "r²SCAN", "program": "dft", "known_error": "In our tests on 74 crystals, none a known magnet or with a U, 83 quadrupole couplings lay typically 10% from the measured ones, but small ones can be far off, and in four salts with nearly degenerate d orbitals Fe's Mössbauer splittings were mostly 1.6 to 3 times too large."}, "notes": ["The gradients are for atoms at rest. Vzz is the tensor's principal value of largest size. A coupling is the size of eQVzz/h, for the isotope's tabulated quadrupole moment Q (Stone, IAEA, INDC(NDS)-0833, 2021). A site's number counts its element's sites in the structure's order.", "The gradients are those of the magnetic state, whose order, uneven filling of the orbitals or slight distortion can give a site a gradient or an asymmetry that the structure's symmetry forbids. Where it makes a site's atoms differ, the largest is given. An NQR line leaves out the hyperfine field of that order, which would split it.", "The remaining notes are on the crystal's structure and ground state.", "r²SCAN can give a metal moments that are too large, or that the real one lacks, and can choose the wrong order."], "caution": "Some of these results are doubtful; see the notes after them.", "structure": {"cell": {"a": 3.957, "b": 11.754, "c": 4.031}, "sites": [["Ti", "4i", 0, 0.3378, 0], ["V", "2a", 0, 0, 0], ["Al", "2c", 0.5, 0, 0.5], ["Al", "4j", 0, 0.1657, 0.5]], "relaxed_in": "r²SCAN", "starting_structure": "a calculated one from the Alexandria database"}, "values": {"sites": {"Ti": {"Vzz_1e21_V_per_m2": 2.62, "asymmetry": 0.13, "isotope": "49Ti", "quadrupole_coupling_size_MHz": 15.6, "highest_NQR_line_MHz": 3.35}, "V": {"Vzz_1e21_V_per_m2": -1.41, "asymmetry": 0.81, "isotope": "51V", "quadrupole_coupling_size_MHz": 1.77, "highest_NQR_line_MHz": 0.352}, "Al1": {"Vzz_1e21_V_per_m2": -2.12, "asymmetry": 0.39, "Vzz_axis": "along c", "isotope": "27Al", "quadrupole_coupling_size_MHz": 7.53, "highest_NQR_line_MHz": 2.2}, "Al2": {"Vzz_1e21_V_per_m2": -2.28, "asymmetry": 0.22, "Vzz_axis": "along c", "isotope": "27Al", "quadrupole_coupling_size_MHz": 8.08, "highest_NQR_line_MHz": 2.4}}}, "ground_state": {"method": "r²SCAN", "program": "dft", "energy_above_hull_meV_per_atom": 7, "magnetic_order": "antiferromagnetic"}, "notes_on_the_results": {"notes": ["By Löwdin's projections, Al1's p orbital along the axis of Vzz holds 0.98 electrons, and the two across it 0.77 each on average; Al2's p orbital along the axis of Vzz holds 0.99 electrons, and the two across it 0.76 each on average. These counts move charge from anions to cations, so they compare only between sites with like neighbours, and to about 0.03 electron. In our tests such counts followed large changes of a gradient, but not always those of about 10%.", "At Ti and V, a coarser mesh of k-points may change the gradient by up to a quarter, or by 0.04 × 10²¹ V/m² where it is small.", "Where the asymmetry is near 1, Vzz's sign and axis say little."]}, "run_times": {"this_property": ["r²SCAN single point with electric field gradients, 2 runs (12 atoms, spin-polarised): 22 s (540 k-points) and 39 s (1,080 k-points) on 16 vCPUs (AMD EPYC).", "r²SCAN single point (12 atoms, 540 k-points, spin-polarised): 21 s on 16 vCPUs (AMD EPYC).", "Together these used 22 vCPU-minutes."]}}